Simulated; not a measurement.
{"formula": "YPdBi", "space_group": "F-43m", "property": "surface energy and band edges", "of": {"face": "(1 0 0)", "termination": "half a plane of Pd, with YBi at 1.67 Å beneath it as cut"}, "method": {"name": "r²SCAN on a slab, with HSE06 for the band edges that are marked so", "program": "dft", "known_error": "In our tests on ten faces, ionisation energies were on average 0.4 eV off in HSE06 and 0.8 in r²SCAN, and up to 1.1 and 1.7 too low (MgO), and seven faces' affinities 0.3 and 0.4 eV off on average, and up to 0.9 and 1.2; the surface energy is untested."}, "notes": ["The band edges given are the crystal's own.", "The surface stress is rough: in our test on one face of a metal, it went from 0.8 to 1.9 N/m with the mesh and the thickness.", "The cut leaves half of one plane on each side, and a face that ends in a whole plane can have very different values.", "The cut breaks 8.9 Pd–Bi (2.90 Å), 8.9 Y–Bi (3.34 Å) and 8.9 Y–Pd (2.90 Å) bonds per nm², for the two new faces together.", "The slab is bare and stoichiometric. A learned potential (PET-OMat) chose its cut and starting positions, from which r²SCAN relaxed it, with its middle held. A reconstruction may have been missed.", "The remaining notes are on the crystal's structure and ground state.", "The ground state's two gaps alone don't show whether spin–orbit coupling has inverted the bands.", "Without spin–orbit coupling, the gap in r²SCAN of a compound of Pb, Bi or Po can be far wider than the real one, as it is in PbTe and Bi₂Te₃.", "With spin–orbit coupling a gap in r²SCAN is usually too narrow, unless the bands are inverted, so it needn't be nearer the real one than the gap without."], "caution": "Some of these results are doubtful; see the notes after them.", "structure": {"cell": {"a": 6.686}, "sites": [["Y", "4a", 0, 0, 0], ["Pd", "4c", 0.25, 0.25, 0.25], ["Bi", "4b", 0.5, 0.5, 0.5]], "relaxed_in": "r²SCAN", "starting_structure": "a calculated one from the Materials Project", "slab": {"atoms": 42, "thickness_A": 23.4, "surface_cell": {"a": 6.69, "b": 6.69, "gamma": 90.0}}}, "values": {"surface_energy_J_per_m2": 1.03, "ionisation_energy_eV": 3.57, "electron_affinity_eV": 3.39, "ionisation_energy_hse06_eV": 3.57, "electron_affinity_hse06_eV": 3.26, "work_function_eV": 3.5, "gap_at_face_eV": 0.0, "tensile_surface_stress_averaged_over_directions_N_per_m": 0.7, "outer_atoms_move_out_from_slab_middle_A": {"Pd": -0.42}}, "ground_state": {"method": "r²SCAN", "program": "dft", "energy_above_hull_meV_per_atom": 0, "magnetic_order": "none"}, "notes_on_the_results": {"notes": ["The face has states of its own at the Fermi level. Moments or a larger reconstruction could open a gap and lower the energy.", "HSE06 was run on a mesh that is coarse for a slab with no gap, so its band edges are less sure.", "The values leave out spin–orbit coupling, which takes the crystal's gap from 0.18 to 0.06 eV, and can move both band edges. If it inverts the bands, the real face may have states that cross the gap.", "Another cut of this face gives 1.07 J/m², as the mean of its two sides."]}, "run_times": {"this_property": ["The learned potential PET-OMat, first guess at the structure, which DFT may not use (3 atoms): 9 s on 4 vCPUs (Intel Xeon).", "The learned potential PET-OMat, screening and relaxations of candidate slabs, 3 runs (at most 128 atoms): from 34 s (1 face) to 84 s (8 faces) on 16 vCPUs (AMD EPYC), summing to 2.6 min.", "r²SCAN single point, 17 runs: from 8 s (3 atoms, 324 k-points) to 12 min (30 atoms, 81 k-points, cell with vacuum) on 4 vCPUs, summing to 23 min.", "r²SCAN single point, 6 runs (cell with vacuum): from 12 s (18 atoms, 144 k-points) to 75 s (42 atoms, 81 k-points) on 16 vCPUs, summing to 4.9 min.", "r²SCAN relaxation in a fixed cell, 4 runs (cell with vacuum): from 28 s (12 atoms, 25 k-points, 4 steps) to 1.9 min (30 atoms, 16 k-points, 4 steps) on 4 vCPUs (Intel Xeon), summing to 4.0 min.", "r²SCAN relaxation in a fixed cell, 7 runs (cell with vacuum): from 8 s (12 atoms, 64 k-points, 4 steps) to 83 s (21 atoms, 64 k-points, 4 steps) on 16 vCPUs, summing to 4.1 min.", "r²SCAN relaxation in a fixed cell (30 atoms, 36 k-points, cell with vacuum, 3 steps): 5 s on one H100 GPU.", "r²SCAN single point with band energies, 3 runs (cell with vacuum): from 66 s (21 atoms, 144 k-points, bands at 28 k-points) to 79 s (42 atoms, 81 k-points, bands at 16 k-points) on 16 vCPUs (AMD EPYC), summing to 3.5 min.", "r²SCAN single point with band energies (3 atoms, 6×6×6 k-mesh, bands at 1 k-point): 4 s on 4 vCPUs (Intel Xeon).", "HSE06 single point with band energies, 4 runs (3 atoms, 6×6×6 k-mesh): from 11 s (bands at 1 k-point) to 15 s (bands at 2 k-points) on 16 vCPUs (AMD EPYC), summing to 53 s.", "HSE06 single point, 4 runs (cell with vacuum): from 30 s (15 atoms, 25 k-points) to 2.1 min (21 atoms, 15 k-points) on 16 vCPUs, summing to 4.8 min.", "Together these used 7.4 vCPU-hours and 5 s of an H100.", "These runs were for 4 cuts of its faces together."]}}